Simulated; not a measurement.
{"formula": "CeGdSe4S2", "space_group": "Amm2", "property": "relaxed structure and formation energy", "method": {"name": "r²SCAN+rVV10", "program": "dft", "known_error": "On layered crystals in our tests, it missed measured formation enthalpies by 0.08 eV per atom and volumes by 1.9% on average. Its competing phases and elements may have used any of our builds. Put on one zero, their energies agreed within 0.13 meV per atom in nine of ten, but about one magnetic run in fifty ended in another state."}, "notes": ["A learned potential took the relaxation's first steps, and DFT finished it. No distortion of lower symmetry was looked for, except any that an order of spins or orbitals brings, so the crystal may be unstable against one.", "The hull is built from a list of measured and predicted phases of these elements, in the same method. Most of those were relaxed by a learned potential and then loosely by DFT, which in a few left the potential's cell as it was.", "The states at the Fermi level are averaged over about 0.1 eV.", "A label such as Se1 counts that element's sites, in the structure's order.", "Our list of phases has no other structure of this formula, so none was compared.", "r²SCAN leaves the 4f electron of trivalent Ce at the Fermi level, which can make an insulator a metal. A partly filled 4f shell has several states in r²SCAN, and a calculation can end in one that is up to 0.1 eV per atom above the lowest.", "r²SCAN+rVV10 can give a metal moments that are too large, or that the real one lacks, and can choose the wrong order.", "The moment on Ce is the spin alone, without the orbital moment, which opposes the spin and is usually larger."], "caution": "Some of these results are doubtful; see the notes after them.", "structure": {"cell": {"a": 3.902, "b": 3.911, "c": 23.746}, "sites": [["Ce", "2a", 0, 0, 0], ["Gd", "2b", 0.5, 0, 0.3481], ["Se", "2a", 0, 0, 0.248], ["Se", "2a", 0, 0, 0.6004], ["Se", "2b", 0.5, 0, 0.1005], ["Se", "2b", 0.5, 0, 0.7482], ["S", "2a", 0, 0, 0.8786], ["S", "2b", 0.5, 0, 0.4693]], "relaxed_in": "r²SCAN+rVV10", "before_relaxation": {"source": "a calculated one from the Open Quantum Materials Database", "space_group": "Amm2", "cell": {"a": 3.918, "b": 3.918, "c": 25.831}, "sites": [["Ce", "2a", 0, 0, 0], ["Gd", "2b", 0.5, 0, 0.3578], ["Se", "2a", 0, 0, 0.263], ["Se", "2a", 0, 0, 0.5983], ["Se", "2b", 0.5, 0, 0.0983], ["Se", "2b", 0.5, 0, 0.763], ["S", "2a", 0, 0, 0.8838], ["S", "2b", 0.5, 0, 0.4688]]}}, "values": {"formation_energy_eV_per_atom": -1.49, "energy_above_hull_meV_per_atom": 1, "cohesive_energy_eV_per_atom": 4.69, "band_gap_eV": 0.0, "states_at_fermi_level_per_eV_per_atom": 0.37, "unenhanced_sommerfeld_coefficient_mJ_per_K2_per_mol_of_atoms": 0.87, "density_g_per_cm3": 6.21, "volume_Å3_per_atom": 22.65, "magnetic_order": "ferromagnetic", "kind_of_order_is_decided_in_this_method": false, "net_moment_μB_per_formula_unit": 7.57, "dimensions_of_bonding": 2, "is_polar": true, "nearest_neighbours_Å": {"Se–Se": 2.76, "Ce–S": 2.86, "Gd–S": 2.86}, "neighbours": {"Ce": "5 S (4 at 2.86 and 1 at 2.88 Å) and 4 Se at 3.08 Å", "Gd": "5 S (4 at 2.86 and 1 at 2.88 Å) and 4 Se at 3.07 Å", "Se1 and Se4": "4 Se at 2.76 Å and 2 Gd at 3.07 Å", "Se2 and Se3": "4 Se at 2.76 Å and 2 Ce at 3.08 Å", "S1": "4 Gd at 2.86 Å and 1 Ce at 2.88 Å", "S2": "4 Ce at 2.86 Å and 1 Gd at 2.88 Å"}, "shortest_distances_of_other_pairs_Å": {"Ce–Ce": 3.9, "Gd–Gd": 3.9}, "lowest_mixture_of_other_formulas": [{"formula": "GdSe2S", "space_group": "Cmcm", "share_of_atoms": 0.5, "formation_energy_eV_per_atom": -1.47, "structure_is_from": "OQMD"}, {"formula": "CeSeS", "space_group": "Immm", "share_of_atoms": 0.375, "formation_energy_eV_per_atom": -2.016, "structure_is_from": "Alexandria"}, {"formula": "Se", "share_of_atoms": 0.125}], "energy_above_that_mixture_meV_per_atom": 1}, "notes_on_the_results": {"notes": ["Through its 4 Se and 5 S, Ce shares faces with 4 Ce, edges with 4 Gd, and corners with 4 Ce. Through its 4 Se and 5 S, Gd shares faces with 4 Gd, edges with 4 Ce, and corners with 4 Gd.", "The strongest bonds, judged by their lengths, form layers, and the shortest contact between those is Se–Se at 4.01 Å.", "The formation energy is relative to fcc Ce, ferromagnetic hcp Gd, trigonal Se and orthorhombic S₈.", "The magnetic order is undecided, since the lowest states are too close to rank with confidence."]}, "run_times": {"relaxation_and_ground_state": ["The learned potential PET-OMat, first guess at the structure, which DFT may not use (8 atoms): 6 s on 4 vCPUs (AMD EPYC).", "r²SCAN+rVV10 single point, 2 runs (8 atoms, spin-polarised): 30 s (60 k-points) and 30 s (200 k-points, light settings) on 4 vCPUs (Intel Xeon).", "r²SCAN+rVV10 single point, 11 runs (spin-polarised, light settings): from 8 s (8 atoms, 243 k-points) to 2.1 min (16 atoms, 98 k-points) on 16 vCPUs, summing to 5.2 min.", "r²SCAN+rVV10 relaxation, 4 runs (spin-polarised): from 24 s (8 atoms, 196 k-points, 9 steps) to 2.2 min (16 atoms, 320 k-points, 4 steps) on 16 vCPUs, summing to 5.2 min.", "r²SCAN+rVV10 single point, 4 runs (8 atoms, spin-polarised, light settings): from 3.1 min (168 k-points) to 5.3 min (200 k-points) on 4 vCPUs (Intel Xeon), summing to 18 min.", "r²SCAN+rVV10 single point, 3 runs (spin-polarised, light settings): from 24 s (16 atoms, 100 k-points) to 91 s (16 atoms, 135 k-points) on 16 vCPUs, summing to 2.9 min.", "r²SCAN+rVV10 single point with band energies (8 atoms, 640 k-points, bands at 212 k-points, spin-polarised): 50 s on 16 vCPUs (Intel Xeon).", "Together these used 5.0 vCPU-hours."]}}